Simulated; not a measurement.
{"formula": "Mn3Sc3S8", "space_group": "C2/m", "property": "band gap", "method": {"name": "HSE06, without phonons or spin–orbit coupling", "program": "dft", "known_error": "In our tests on 44 magnetic insulators of 3d metals, HSE06 missed the measured gap, mostly an edge of absorption, by 0.7 eV on average, and was usually too wide."}, "notes": ["Whether the gap is direct is judged in the zone of the magnetic cell, which is twice as large as the crystal's primitive cell and folds its bands.", "HSE06 can hold up moments and open a false gap in a compound that is really a metal, as many with one d electron or a mixed valence are.", "The remaining notes are on the crystal's structure and ground state.", "r²SCAN can choose the wrong magnetic order, or give one to a crystal that really has none."], "caution": "The crystal's structure or ground state is in some doubt; see the notes after the results.", "structure": {"cell": {"a": 12.965, "b": 7.386, "c": 7.326, "beta": 124.16}, "sites": [["Mn", "2a", 0, 0, 0], ["Mn", "4i", 0.3781, 0, 0.6303], ["Sc", "2c", 0, 0, 0.5], ["Sc", "4e", 0.25, 0.25, 0], ["S", "4i", 0.2391, 0, 0.7471], ["S", "4i", 0.2484, 0, 0.2389], ["S", "8j", 0.0077, 0.2315, 0.7713]], "relaxed_in": "r²SCAN", "starting_structure": "a calculated one from the Alexandria database"}, "values": {"band_gap_eV": 1.02, "gap_type": "indirect", "least_direct_gap_eV": 1.16}, "ground_state": {"method": "r²SCAN", "program": "dft", "energy_above_hull_meV_per_atom": 22, "band_gap_eV": 0.47, "magnetic_order": "antiferromagnetic", "kind_of_order_is_decided_in_this_method": false}, "notes_on_the_results": {"notes": ["The remaining notes are on the crystal's structure and ground state.", "The crystal's relaxation began in space group R-3m with 14 atoms in the primitive cell, and didn't keep that symmetry.", "The magnetic order is undecided, since the lowest states are too close to rank with confidence.", "Against the structure on which the magnetic orders were first compared, the lowest one's relaxation strains the crystal by up to 2.0% and shifts atoms by up to 0.10 Å."]}, "run_times": {"this_property": ["HSE06 single point with band energies (28 atoms, 15 k-points, bands at 7 k-points, spin-polarised): 86 s on 16 vCPUs (AMD EPYC)."]}}